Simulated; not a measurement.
{"formula": "GeNb2Te4", "space_group": "P2_1/c", "property": "point defect", "of": {"defect": "Te vacancy", "site": ["Te", "4e", 0.3733, 0.7387, 0.1185]}, "method": {"name": "r²SCAN+rVV10 supercell at one k-point, searched from several starting structures in PBEsol, corrected for its size, and set against HSE06's band edges", "program": "VASP 6.6.1, with our DFT code for the band edges and the permittivity, and pydefect 0.10.1 for the correction", "known_error": "Seven anion vacancies' levels were 0.6 eV from measured ones on average; formation energies were 0.5 eV off for Schottky and Frenkel pairs, nearly all in halides, and a like calculation of neutral oxygen vacancies was 0.8 eV off; those tests had no host whose gap r²SCAN closes."}, "caution": "Some of these results are doubtful; see the notes after them.", "values": {"host_band_gap_eV": 0.24, "stable_charges": [0], "transition_levels": [], "formation_energy_with_fermi_level_at_valence_band_top_eV": {"0": 1.94, "-1": 2.2}, "formation_energy_with_fermi_level_in_mid_gap_eV": 1.94, "growth_for_these_energies": {"favours_the_defect": "most", "chemical_potentials_from_elements_at_0_K_eV": {"Te": -0.52}, "in_equilibrium_with": ["solid Nb₅Ge₃ from Alexandria", "solid GeNb₄Te₄ (structure by analogy)"]}, "opposite_growth": {"chemical_potentials_from_elements_at_0_K_eV": {"Te": -0.03}, "in_equilibrium_with": ["solid GeTe from Alexandria", "solid NbTe₄ from the Materials Project"], "adds_to_formation_energy_eV": 0.49}}, "structure": {"cell": {"a": 6.483, "b": 7.947, "c": 15.053, "beta": 107.4}, "sites": [["Ge", "4e", 0.25, 0.1253, 0.2495], ["Nb", "4e", 0.144, 0.715, 0.7499], ["Nb", "4e", 0.3558, 0.0344, 0.7503], ["Te", "4e", 0.0564, 0.011, 0.3813], ["Te", "4e", 0.1266, 0.5112, 0.3819], ["Te", "4e", 0.3733, 0.7387, 0.1185], ["Te", "4e", 0.4447, 0.241, 0.1182]], "relaxed_in": "r²SCAN+rVV10", "starting_structure": "a calculated one from the Materials Project"}, "ground_state": {"method": "r²SCAN+rVV10", "program": "our DFT code", "energy_above_hull_meV_per_atom": 0, "magnetic_order": "none"}, "notes_on_the_results": {"notes": ["Charges from +2 to −2 were calculated, in a supercell of 56 atoms whose images lie 10.3 Å apart. There, at one mean-value k-point, away from Γ, VASP relaxed twelve defect structures with PBEsol, and then, with r²SCAN+rVV10, the best at each charge that the defect held. A relaxation stops, often at its first step in the second functional, once it is predicted to gain under 4 meV more in the first or 8 meV in the second, and that gain is counted. One that runs out of steps may have up to 50 meV left. The size correction (after Kumagai and Oba) uses a static permittivity of 10 to 24 by axis, from our DFT code's perturbation theory with r²SCAN. That functional gives this crystal a direct gap of only 0.33 eV, so the permittivity is a rough one, from a coarse k-mesh that avoids the points of high symmetry. Of three sites it is on the one that is lowest at a charge of 0, by 0.01 and 0.02 eV in PBEsol. Its other charges were started only there, and on another site its levels may differ. Of the four sites that Te has, only three were calculated.", "Aligned by the mean electrostatic potential, HSE06's valence-band top lies 0.07 eV below r²SCAN+rVV10's, and its conduction-band bottom 0.06 eV above r²SCAN+rVV10's, whose gap is 0.10 eV with the supercell's settings. Spin–orbit coupling is left out, and may narrow that gap by up to a few tenths of an eV. Unless it is said below, a deep level stays put while those edges move, so its depth changes by that edge's shift.", "The defect is neutral at every Fermi level, with no level in the gap. No negative state was found to be stable in the gap (though the crossing (0/−1) lies only 0.02 eV inside the conduction band).", "At a charge of 0, its nearest Ge (at first 2.80 Å away) moves about 0.2 Å inwards, its 3 nearest Nb (at first 2.83 to 2.97 Å away) move about 0.05 Å outwards, and its nearest Te (at first 3.32 Å away) moves about 0.25 Å inwards.", "The remaining notes are on the crystal's structure and ground state.", "The ground state's band edges weren't searched for again with spin–orbit coupling, so its gap with that may be too wide.", "In r²SCAN+rVV10, a gap as narrow as this crystal's is often half the real one, or less."]}, "run_times": {"this_property": ["Our DFT code, r²SCAN single point, 2 runs (28 atoms): 11 s (18 k-points) and 24 s (60 k-points) on 16 vCPUs.", "Our DFT code, r²SCAN single point with band energies, 2 runs (28 atoms, 36 k-points): 84 s (bands at 14 k-points) and 2.0 min (bands at 92 k-points) on 4 vCPUs (Intel Xeon).", "Our DFT code, HSE06 single point with band energies, 2 runs (28 atoms, 16 k-points): 5.4 min (bands at 1 k-point) and 6.4 min (bands at 5 k-points) on 32 vCPUs (AMD EPYC).", "Our DFT code, HSE06 single point (28 atoms, 16 k-points): 6.3 min on 32 vCPUs (AMD EPYC).", "Our DFT code, r²SCAN single point with band energies (28 atoms, 30 k-points, bands at 4 k-points): 15 s on 16 vCPUs (AMD EPYC).", "Our DFT code, r²SCAN DFPT permittivity and Born charges with their ground state (28 atoms, 18 k-points): 22 min on 16 vCPUs (AMD EPYC).", "Our DFT code, r²SCAN DFPT Γ-point phonons with their ground state (28 atoms, 18 k-points): 3.6 h on 16 vCPUs (AMD EPYC).", "pydefect, finite-size charge corrections, 10 runs: 2 to 3 s each on 4 vCPUs, summing to 24 s.", "Its runs, timed or not, include those on the perfect crystal, and any on an element, but not those behind its hull of competing phases."]}}